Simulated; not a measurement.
{"formula": "Hf3Ga", "space_group": "Cmcm", "property": "optical response and colour of a metal", "method": {"name": "r²SCAN", "program": "dft", "known_error": "In our tests on 21 metals, its reflectance near 633 nm missed the measured one by 4 percentage points in the median, but by 19 to 28 in copper, TiN and AuAl₂, and in an earlier test by 38 in VN."}, "notes": ["The spectrum is that of independent particles, without local fields or spin–orbit coupling. The free electrons' damping isn't calculated, but taken as 0.1 eV. The transitions between bands are smeared by 0.1 eV, and their lifetimes, which would smooth peaks and dips, are left out.", "A reflectance is a flat surface's at normal incidence, and the colour is that of its mirror reflection in daylight. They and ε are means over polarisations. The film is free-standing and has that mean ε, and the sunlight is AM1.5G. The sphere is far smaller than the wavelength, and a value for a range is a mean over photon energy.", "The lowest plasmon is taken as the first energy at which ε₁ rises through zero with an ε₂ under 2, or under 5 if that zero is sharp. The strongest peak of energy loss can lie far higher. Over 8 eV ε₁ often grazes zero, so the plasmon can be many eV wide, and another zero could have counted. Its energy hasn't been tested against measurement."], "values": {"unscreened_plasma_energy_of_free_electrons_eV": 3.92, "least_unscreened_plasma_energy_over_polarisations_eV": 2.39, "polarisation_of_plasmon_and_onset": "along a", "lowest_plasmon_eV": 17.1, "interband_onset_eV": null, "reflectance_percent": {"450 nm": 47, "550 nm": 56, "633 nm": 54, "650 nm": 54}, "permittivity_at_633_nm": {"ε1": 2.4, "ε2": 23}, "interband_ε2": {"0.5 eV": 40, "0.75 eV": 30, "1 eV": 25, "1.25 eV": 27, "1.5 eV": 21, "2 eV": 22, "3 eV": 11, "5 eV": 8.6}, "colour_CIELAB": {"L*": 79, "a*": -5, "b*": 7, "C*": 8}, "sunlight_absorbed_by_an_opaque_piece_percent": 44, "daylight_through_a_10_nm_film_percent": 22, "width_of_hyperbolic_range_eV": 0.0, "absorption_of_a_small_sphere_in_water_um2_per_um3": {"400 to 700 nm": 17, "700 to 1350 nm": 5.6}, "mean_interband_ε2_from_800_to_2500_nm": 27}, "structure": {"cell": {"a": 3.302, "b": 10.947, "c": 9.072}, "sites": [["Hf", "4c", 0, 0.0509, 0.25], ["Hf", "8f", 0, 0.3662, 0.0315], ["Ga", "4c", 0, 0.765, 0.25]], "relaxed_in": "r²SCAN", "starting_structure": "a calculated one from the Alexandria database"}, "ground_state": {"method": "r²SCAN", "program": "dft", "energy_above_hull_meV_per_atom": 55, "magnetic_order": "none"}, "notes_on_the_results": {"notes": ["The free electrons' plasma energy is 3.92 eV (5.4 along a, 2.4 along b and 3.3 along c). The plasmon is given for light polarised along a, where the crystal conducts best. That polarisation's ε₁ first rises through zero at 3.97 eV, but with an ε₂ of 7.0 that is too damped to count as a plasmon. The lowest zero that is sharp, or has little loss, is the plasmon at 17.10 eV.", "For light polarised along a, the ε₂ of the transitions between bands is already over 1 at 0.3 eV, the lowest energy that is looked at, so no onset is given. A clear window, in which it stays under 1 just above the plasmon, is looked for only where the plasmon lies under 5 eV.", "At 633 nm, by axis, ε is −1.3 + 16i along a, 5.5 + 30i along b and 3.1 + 21i along c. Depending on the polarisation, it reflects 52% along a, 58% along b and 52% along c, a contrast of 6 points.", "The absorption of a small sphere of it in water has no strong, clear peak between 0.5 and 5 eV, but rises to 47 μm² per μm³ by 5 eV. The sphere's plasmon needs ε₁ near −3.5 and a small ε₂.", "From 0.38 eV to 2.35 eV, ε₁ is negative for one polarisation and positive for another, and that is the widest of several such stretches. But to count as hyperbolic it has to be larger in size than ε₂ in both, and no such range is 0.05 eV wide. Within that stretch it comes nearest at 0.68 eV, where ε is −55 + 29i along a, 23 + 37i along b and −12 + 38i along c."]}, "run_times": {"this_property": ["r²SCAN single point with independent-particle optics (8 atoms, 432 k-points, 216-point k-mesh for the optics, 172 bands, k·p interpolation between the k-points): 3.9 min on 4 vCPUs (Intel Xeon)."]}}